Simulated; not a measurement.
{"formula": "Sr(OH)Br", "space_group": "C2/m", "property": "refractive index and optical absorption", "method": {"name": "r²SCAN by independent particles, moved to HSE06's gap, without excitons, local fields, phonons or spin–orbit coupling", "program": "dft", "known_error": "In our tests on 54 crystals with direct gaps over 1.2 eV, it missed the refractive index measured below the gap by 3% on average, while Abbe numbers were about a quarter too high, and absorption near the edge was often only half the measured."}, "notes": ["The remaining notes are on the crystal's structure and ground state.", "The gap in r²SCAN is typically 20 to 30% too narrow, by our tests."], "caution": "Some of these results are doubtful; see the notes after them.", "structure": {"cell": {"a": 11.072, "b": 4.3, "c": 7.292, "beta": 106.85}, "sites": [["Sr", "4i", 0.1999, 0, 0.2733], ["O", "4i", 0.3503, 0, 0.5986], ["H", "4i", 0.4402, 0, 0.618], ["Br", "4i", 0.1072, 0, 0.8191]], "relaxed_in": "r²SCAN", "starting_structure": "a calculated one from the Materials Project"}, "values": {"refractive_index_at_long_wavelengths": 1.68, "electronic_permittivity": 2.84, "refractive_index_at_589_nm": 1.71, "refractive_index_at_589_nm_by_polarisation": {"at 17° from c": 1.7, "along b": 1.71, "at 34° from a": 1.71}, "birefringence_at_long_wavelengths": 0.012, "birefringence_at_589_nm": 0.012, "abbe_number": 42, "onset_of_direct_absorption_at_1_per_μm_eV": 5.8, "onset_above_band_gap_eV": 0.06, "onset_of_direct_absorption_at_10_per_μm_eV": 6.66, "direct_absorption_at_589_nm_per_μm": 0, "efficiency_of_an_ideal_solar_cell_0.5_μm_thick_by_direct_absorption_percent": 0.0}, "ground_state": {"method": "r²SCAN", "program": "dft", "energy_above_hull_meV_per_atom": 0, "magnetic_order": "none"}, "notes_on_the_results": {"notes": ["Every transition is moved up by 0.70 eV, which makes the least direct gap 5.75 eV, as in HSE06. That is also its band gap.", "The transition across r²SCAN's least direct gap, at Γ, is allowed: its Kane energy 2|p|²/m is 2.98 eV, as a mean over polarisations.", "Some polarisation reaches 1 per μm at 5.75 eV, and at 6.25 eV all of them do, a spread of 0.49 eV. The first polarisation lies along b and the last along a, 90° apart.", "Up to 13 eV, the mean ε₂, smoothed, has peaks of 4.9 at 8.8 eV and 3.5 at 10.8 eV.", "Spin–orbit coupling, which is left out, narrows the band gap by 0.06 eV, and may move the onsets by as much.", "The onsets share the error of HSE06's gap. In our tests on crystals other than halides to which it gave 4 to 6 eV, HSE06 missed 14 measured band gaps by 0.4 eV on average, nearly always too narrow, and 28 edges of absorption by as much, either way."]}, "run_times": {"this_property": ["HSE06 single point with band energies (8 atoms, 36 k-points, bands at 4 k-points): 7 s on 16 vCPUs (Intel Xeon).", "r²SCAN single point with independent-particle optics, 2 runs (8 atoms, 120 k-points): 10 s (1 k-point for the optics, 30 empty bands) and 91 s (43 empty bands) on 4 vCPUs (AMD EPYC).", "Together these used 8.6 vCPU-minutes."]}}